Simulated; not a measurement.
{"material": "amorphous Al₇₂Ta₂₈ oxide", "nominal_atomic_percent": {"Al": 25.9, "O": 64.03, "Ta": 10.07}, "how_its_cells_were_made": "The learned potential PET-MAD-S 1.6 cooled 6 melts of about 100 atoms (starting temperature 3800 to 4300 K) at 83 to 95 K/ps, with its pressure corrected to DFT's, to 45% of their starting temperature, and then to 300 K in a few ps. VASP, in r²SCAN+rVV10 without spin, then relaxed each glass's atoms and volume at 0 K. Springs kept the hot anions from pairing. So fast a quench leaves more disorder than a real glass has, and the composition may really crystallise or unmix.", "cell": "Number 6 of 6. One cell's values scatter about the glass's.", "atoms_in_the_cell": {"Al": 26, "O": 64, "Ta": 10}, "structure": {"method": "A learned potential's quench, last relaxed in r²SCAN+rVV10 by our DFT code.", "cubic_cell_side_angstrom": 10.715, "positions_angstrom": {"Al": [[0.98, 8.58, 10.24], [4.63, 9.16, 3.45], [8.28, 9.46, 10.03], [0.11, 2.47, 7.06], [0.95, 8.85, 5.52], [8.79, 3.02, 4.8], [9.01, 8.77, 4.83], [9.59, 8.05, 7.79], [7.59, 10.0, 2.08], [2.51, 0.53, 2.21], [8.41, 1.34, 10.44], [5.62, 4.89, 6.81], [2.65, 1.29, 5.54], [0.51, 6.49, 3.53], [9.8, 8.37, 2.09], [10.2, 3.75, 1.05], [3.82, 8.65, 9.45], [6.4, 3.18, 9.37], [7.6, 2.19, 7.32], [5.96, 7.22, 1.79], [3.22, 5.53, 1.99], [8.33, 5.98, 6.14], [1.93, 10.52, 7.72], [2.48, 8.06, 1.67], [3.48, 2.22, 8.63], [8.25, 5.93, 3.45]], "O": [[7.08, 10.7, 10.31], [1.42, 10.06, 9.42], [3.0, 8.96, 7.89], [8.05, 8.33, 8.66], [9.1, 2.42, 6.42], [3.72, 3.89, 8.24], [5.68, 4.74, 5.08], [9.66, 6.37, 7.21], [5.86, 4.9, 9.54], [9.98, 2.37, 10.65], [7.34, 2.28, 4.18], [6.91, 6.09, 7.19], [4.64, 7.11, 9.1], [10.67, 5.06, 0.0], [8.9, 9.45, 3.22], [2.62, 8.0, 10.6], [9.68, 6.59, 2.59], [10.07, 8.97, 6.37], [3.09, 9.52, 2.55], [0.68, 4.99, 4.4], [6.24, 0.56, 2.07], [5.35, 8.78, 7.05], [8.51, 4.74, 4.86], [6.14, 8.83, 2.54], [3.82, 1.23, 1.3], [6.41, 3.47, 7.47], [2.2, 1.45, 3.7], [1.15, 0.54, 1.12], [2.14, 2.11, 9.75], [6.83, 2.46, 0.33], [9.56, 10.69, 9.85], [4.57, 9.96, 10.27], [3.19, 1.05, 7.36], [1.85, 6.56, 2.42], [4.31, 7.92, 4.7], [6.51, 0.88, 7.08], [8.55, 0.93, 1.61], [7.64, 9.67, 5.46], [3.25, 4.35, 3.33], [3.36, 4.97, 0.32], [10.69, 3.92, 8.06], [0.52, 1.04, 7.96], [10.64, 7.7, 9.16], [4.19, 7.05, 1.91], [0.21, 8.19, 4.07], [1.38, 2.58, 5.82], [4.17, 5.92, 6.94], [1.82, 5.88, 8.81], [0.63, 8.55, 1.25], [8.55, 5.7, 9.46], [8.53, 8.85, 0.93], [1.78, 10.35, 5.86], [0.94, 3.52, 1.99], [1.95, 7.53, 6.01], [8.7, 3.76, 2.02], [6.55, 7.34, 0.14], [5.62, 3.17, 2.42], [8.33, 7.16, 4.84], [4.87, 10.5, 4.59], [6.79, 5.98, 2.62], [7.97, 2.3, 8.98], [10.17, 2.47, 3.94], [5.01, 1.99, 9.49], [4.13, 2.29, 5.21]], "Ta": [[1.11, 3.24, 3.83], [5.31, 0.77, 0.31], [0.64, 1.08, 10.13], [6.03, 10.19, 6.04], [3.76, 7.68, 6.45], [3.58, 5.45, 9.26], [6.94, 6.52, 9.26], [4.8, 3.52, 4.04], [10.6, 5.52, 8.95], [7.4, 2.36, 2.26]]}}, "density": {"method": "The volume that VASP's r²SCAN+rVV10 gave after the learned potential's quench.", "known_error": "It was 4% from the measured density (root mean square) in 45 oxide glasses and dense films.", "g_per_cm3": 4.77}, "thermal_conductivity": {"method": "Calculated by the harmonic theory of Allen and Feldman, in r²SCAN+rVV10 without spin, by our plane-wave PAW DFT code. That relaxed the cell's atoms again at its volume, to 0.003 eV/Å, and found its force constants by perturbation theory, at 500 eV and Γ. They were interpolated to 4×4×4 wavevectors, with the long-ranged forces of the Born charges. A mode's diffusivity sums its couplings to the others by the heat flux, and we gave that sum's delta function a Gaussian's standard deviation of 1.4 meV, which is four spacings of the lower half of the modes. The modes have Bose–Einstein statistics, and the structure is frozen at every temperature. Anharmonicity, the long free paths of sound waves, any electrons' heat and a film's interfaces are left out.", "known_error": "It usually reads low, and it failed its check on films. For about 55 bulk oxide glasses at room temperature, it gave a median 0.8 of the measured value, and 0.65 to 1.1 for eight in ten. About a quarter of those were measured as diffusivities, which we multiplied by our own heat capacities. For 19 oxide and nitride films the median was 0.8 too, but that range was 0.5 to 1.6, and it predicted the changes between one laboratory's films no better than assuming none. In–Zn and In–Ga–Zn oxides read 0.45 to 0.75, and no oxide of Hf or Zr could be checked. Other temperatures are nearly unchecked, and the cold values can be much lower still, as Si₃N₄'s was at 100 K.", "cautions": ["Some of these results are doubtful; see the notes after them."], "at_300_k_w_per_m_k": 0.887, "along_x_y_and_z_at_300_k_w_per_m_k": [0.971, 0.806, 0.884], "by_temperature_w_per_m_k": {"100 K": 0.4, "150 K": 0.579, "200 K": 0.713, "250 K": 0.813, "300 K": 0.887, "400 K": 0.985, "500 K": 1.04, "600 K": 1.08}, "notes_on_the_results": {"cautions": ["In this cell, some interpolated modes away from Γ are imaginary, and are left out.", "In this cell, halving or doubling the Gaussian changes the value at 100 K by 12%."]}}, "dielectric_response": {"method": "Perturbation theory in r²SCAN+rVV10 by our DFT code, on a shifted 2×2×2 mesh, with the ions' part from the harmonic modes at Γ. One soft mode can dominate that part in a cell.", "known_error": "These weren't themselves checked against measurements. In 356 oxide cells both constants were a median 2% above those of a method in VASP, whose static constant erred by about 25% against measured oxides. That one was 1.6 to 1.8 times too high for five of nine films with much La or Zr, and only 0.4 to 0.6 of the four highest measured constants, those of Nb₂O₅, SrTa₂O₆, LaLuO₃ and a bismuth borate.", "electronic_dielectric_constant": 3.14, "static_dielectric_constant": 10.2, "mean_born_charges_e": {"Al": 2.91, "O": -1.97, "Ta": 5.03}}, "run_times": ["r²SCAN+rVV10 relaxation, perturbation theory with a field and Allen–Feldman sums in our DFT code (100 atoms): 441 s on 16 vCPUs (AMD EPYC)."]}